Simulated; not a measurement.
{"formula": "ScCrO2Cl2", "space_group": "Pmm2", "property": "relaxed structure and formation energy", "method": {"name": "r²SCAN+U+rVV10 (U = 1 eV on Cr)", "program": "dft", "known_error": "On oxides and halides with a U in our tests, it missed measured formation enthalpies by 0.03 eV per atom and volumes by 2% on average. Its competing phases and elements may have used any of our builds. Put on one zero, their energies agreed within 0.13 meV per atom in nine of ten, but about one magnetic run in fifty ended in another state."}, "notes": ["The hull is built from a list of measured and predicted phases of these elements, in the same method. Most of those were relaxed by a learned potential and then loosely by DFT, which in a few left the potential's cell as it was.", "The energies of the metals with a U, and of O₂, F₂ and Cl₂, each have a shift that is fitted to measured formation enthalpies.", "A label such as O1 counts that element's sites, in the structure's order.", "Our list of phases has no other structure of this formula, so none was compared.", "In our tests on oxides, the gap in r²SCAN with a U missed measured ones by 0.5 eV on average, and was about as often too wide as too narrow.", "r²SCAN+U+rVV10 can choose the wrong magnetic order, or give one to a crystal that really has none."], "caution": "Some of these results are doubtful; see the notes after them.", "values": {"formation_energy_eV_per_atom": -2.589, "energy_above_hull_meV_per_atom": 53, "band_gap_eV": 2.21, "gap_is_direct": false, "least_direct_gap_eV": 2.36, "density_g_per_cm3": 3.24, "volume_Å3_per_atom": 17.09, "magnetic_order": "ferromagnetic", "kind_of_order_is_decided_in_this_method": false, "net_moment_μB_per_formula_unit": 3.0, "dimensions_of_bonding": 2, "is_polar": true, "nearest_neighbours_Å": {"Cr–O": 2.01, "Sc–O": 2.04, "Cr–Cl": 2.34, "Sc–Cl": 2.48}, "neighbours": {"Sc": "4 O (2 at 2.04 and 2 at 2.12 Å) and 2 Cl at 2.48 Å [ScO₄Cl₂ octahedron, angles 80 to 103°]", "Cr": "4 O (2 at 2.01 and 2 at 2.05 Å) and 2 Cl at 2.34 Å [CrO₄Cl₂ octahedron, angles 81 to 108°]", "O1": "2 Sc at 2.04 Å and 2 Cr at 2.05 Å", "O2": "2 Cr at 2.01 Å and 2 Sc at 2.12 Å", "Cl1": "2 Cr at 2.34 Å (90° apart)", "Cl2": "2 Sc at 2.48 Å (84° apart)"}, "shortest_distances_of_other_pairs_Å": {"Sc–Cr": 3.12, "Sc–Sc": 3.32, "Cr–Cr": 3.32}, "lowest_mixture_of_other_formulas": [{"formula": "ScOCl", "space_group": "R-3m", "share_of_atoms": 0.5, "formation_energy_eV_per_atom": -3.325, "structure_is_by_analogy": true}, {"formula": "Cr2O3", "space_group": "R-3c", "share_of_atoms": 0.278, "formation_energy_eV_per_atom": -2.386, "structure_is_from": "the Materials Project"}, {"formula": "CrCl3", "space_group": "R-3", "share_of_atoms": 0.222, "formation_energy_eV_per_atom": -1.428, "structure_is_from": "the Materials Project"}], "energy_above_that_mixture_meV_per_atom": 53}, "structure": {"cell": {"a": 3.324, "b": 3.918, "c": 7.875}, "sites": [["Sc", "1a", 0, 0, 0], ["Cr", "1d", 0.5, 0.5, 0.2251], ["O", "1b", 0, 0.5, 0.072], ["O", "1c", 0.5, 0, 0.1668], ["Cl", "1b", 0, 0.5, 0.435], ["Cl", "1c", 0.5, 0, 0.7661]], "relaxed_in": "r²SCAN+U+rVV10 (U = 1 eV on Cr)", "before_relaxation": {"source": "a calculated one from the Open Quantum Materials Database", "space_group": "Pmm2", "cell": {"a": 3.355, "b": 3.962, "c": 8.167}, "sites": [["Sc", "1a", 0, 0, 0], ["Cr", "1d", 0.5, 0.5, 0.2188], ["O", "1b", 0, 0.5, 0.0687], ["O", "1c", 0.5, 0, 0.1597], ["Cl", "1b", 0, 0.5, 0.4225], ["Cl", "1c", 0.5, 0, 0.7745]]}}, "notes_on_the_results": {"notes": ["DFT reaches this structure both by itself and after a learned potential has taken the relaxation's first steps. No distortion of lower symmetry was looked for, except any that an order of spins or orbitals brings, so the crystal may be unstable against one.", "Through its 4 O and 2 Cl, Sc shares edges with 2 Sc and 4 Cr, and corners with 2 Sc (Sc–O–Sc 148°). Through its 4 O and 2 Cl, Cr shares edges with 4 Sc and 2 Cr, and corners with 2 Cr (Cr–O–Cr 154°).", "The strongest bonds, judged by their lengths, form layers, and the shortest contact between those is Cl–Cl at 3.66 Å.", "The formation energy is relative to hcp Sc (ferromagnetic in r²SCAN+rVV10, unlike the real metal; the moments lower that metal by about 40 meV per Sc atom), Cr's fitted energy, O₂'s fitted energy and Cl₂'s fitted energy.", "The magnetic order is undecided, since the lowest states are too close to rank with confidence.", "The gap depends on the order: in r²SCAN+U+rVV10 and on the same k-points, another state, with opposed spins and no net moment, has a gap that is 0.06 eV wider.", "Occupations of the d shells' natural orbitals, out of 1 for each spin, with U = 1 eV on Cr: Cr, majority 0.98 × 3, 0.33 × 2 and minority 0.24, 0.22, 0.09 × 2, 0.08.", "The band gap is indirect, from Γ to a point near k = (0.26, 0.5, 0.01). Both edges of the gap belong to the majority spin. The least direct gap within one spin lies at Γ. Here k is in the reciprocal axes of the conventional cell."]}, "run_times": {"relaxation_and_ground_state": ["The learned potential PET-OMat, first guess at the structure, which DFT may not use (6 atoms): 11 s on 4 vCPUs (AMD EPYC).", "r²SCAN+U+rVV10 single point, 17 runs: from 6 s (6 atoms, 80 k-points, spin-polarised) to 45 s (24 atoms, 16 k-points, spin-polarised, light settings) on 4 vCPUs, summing to 4.5 min.", "r²SCAN+U+rVV10 single point (24 atoms, 30 k-points, spin-polarised, light settings): 14 s on 16 vCPUs (Intel Xeon).", "r²SCAN+U+rVV10 relaxation, 3 runs (6 atoms, spin-polarised): from 14 s (80 k-points, 2 steps) to 37 s (80 k-points, 9 steps) on 4 vCPUs (Intel Xeon), summing to 72 s.", "r²SCAN+U+rVV10 relaxation, 3 runs (spin-polarised, 2 steps): from 14 s (6 atoms, 378 k-points) to 15 s (6 atoms, 384 k-points) on 16 vCPUs (Intel Xeon), summing to 43 s.", "r²SCAN+U+rVV10 single point with band energies (6 atoms, 384 k-points, bands at 128 k-points, spin-polarised): 12 s on 16 vCPUs (Intel Xeon).", "r²SCAN+U+rVV10 single point with band energies, 2 runs (6 atoms, 384 k-points, spin-polarised): 24 s (bands at 21 k-points) and 24 s (bands at 10 k-points) on 4 vCPUs (Intel Xeon).", "Together these used 45 vCPU-minutes."]}}